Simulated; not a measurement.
{"formula": "Ba3Mg2In4", "space_group": "C2/m", "property": "orbital make-up of the electronic states", "method": {"name": "r²SCAN, with Löwdin's projections of the states", "program": "our DFT code", "known_error": "In our tests on 61 crystals, our DFT code and VASP agreed within 0.05 eV on a centre and 1 point on a share nine times in ten, but another choice of orbitals often changes a share by 10 to 60% of itself, and typically moves a centre by 0.1 eV, or by 0.3 for an early metal's d and 0.7 for a metal's p."}, "notes": ["Our DFT code projects the states on free atoms' orbitals, made orthogonal by Löwdin's method, and our own script averages over energy, so counts and shares are approximate.", "A shell's centre is the mean energy of the middle 80% of its filled states, over all its element's atoms, and its marks are the means around their 10% and 90% points. Its count includes its share of the bonds, so a formally empty shell has one too.", "Energies are from the Fermi level, and states are counted down to −17 eV. A shell may have gaps between its marks, so its centre is a mean and needn't be a level. Weight in a distant band can pull a mark far out, and the centre too.", "Densities of states are of both spins, and are converged to about 5%, except beside narrow peaks and in dips. Those at the Fermi level are averaged over about 0.1 eV, so beside a steep edge they take in its tail.", "The rest of the states lies in shells that aren't named, such as most elements' outer s, or in no orbital, as between the atoms. Most metals' empty p shells aren't projected on, so their neighbours' counts and shares take in part of that weight.", "The empty d shell of Ba is projected on for the shares, and not for the counts.", "The d shell of Ba is wide enough to take in part of the neighbours' states, so its weight at the Fermi level can be too high.", "These states are calculated without spin–orbit coupling, which would split Ba 5p and In 5p."], "structure": {"cell": {"a": 12.662, "b": 5.148, "c": 10.035, "beta": 106.78}, "sites": [["Ba", "2a", 0, 0, 0], ["Ba", "4i", 0.3653, 0, 0.312], ["Mg", "4i", 0.3286, 0, 0.6603], ["In", "4i", 0.0891, 0, 0.4196], ["In", "4i", 0.2718, 0, 0.9324]], "relaxed_in": "r²SCAN", "starting_structure": "a calculated one from the Alexandria database"}, "values": {"filled_shells": {"Ba 5p": {"electrons_per_atom": 6.0, "centre_eV": -13.9, "lower_mark_eV": -14.3, "upper_mark_eV": -13.7}, "In 5s": {"electrons_per_atom": 1.5, "centre_eV": -5.19, "lower_mark_eV": -6.5, "upper_mark_eV": -2.6}, "In 5p": {"electrons_per_atom": 3.0, "centre_eV": -1.29, "lower_mark_eV": -4.8, "upper_mark_eV": -0.2}}, "states_at_the_fermi_level_per_eV_per_atom": 0.66, "mean_states_per_eV_per_atom_in_ranges_from_the_fermi_level": {"−1.5 to 0 eV": 0.73, "−0.3 to 0 eV": 0.85, "0 to 0.3 eV": 0.55, "0 to 1.5 eV": 0.52}, "shares_at_the_fermi_level_percent": {"In 5p": 57, "Ba 5d": 34, "In 5s": 2, "the rest": 7}, "states_at_the_fermi_level_per_eV_per_atom_of_its_element": {"Ba 5d": 0.68, "In 5s": 0.022, "In 5p": 0.85}}, "ground_state": {"method": "r²SCAN", "program": "our DFT code", "energy_above_hull_meV_per_atom": 51, "magnetic_order": "none"}, "notes_on_the_results": {"notes": ["Within 1.5 eV of the Fermi level the density of states, per eV and atom and averaged over about 0.1 eV, is highest (0.92) at −0.65 eV. It stays above half of that from −1.28 to +0.62 eV. Within 1.5 eV of the Fermi level it is lowest (0.38) at −1.40 eV."]}, "run_times": {"this_property": ["Our DFT code, r²SCAN single point with density of states, 2 runs (9 atoms, 256 k-points, 1,372-point k-mesh for the density of states): 61 to 64 s each on 16 vCPUs (AMD EPYC).", "Of these, the runs added for the analysis of the shells (methods run: r²SCAN) used 17 vCPU-minutes.", "Of these, the runs added for the analysis of the Fermi level (methods run: r²SCAN) used 16 vCPU-minutes.", "A calculation may also rest on runs that weren't added for it."]}}